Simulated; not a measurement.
{"formula": "BiCu3S3", "space_group": "P2_12_12_1", "property": "the electronic and static permittivities, Born charges and optical vibrations at Γ", "method": {"name": "the dielectric response, starting from the crystal as relaxed in PBE0", "program": "our DFT code", "as_run": ["Our DFT code calculated the response to a field and the vibrations at Γ by perturbation theory in PBE0, for the relaxed crystal. The force constants come from a coarser k-mesh than usual, and are corrected by the change that r²SCAN shows between the two."], "in_general": "Perturbation theory gives the electronic permittivity and, except in most magnets, the Born charges. Where it can't take the ground state's functional, another stands in. Harmonic vibrations give the ions' part. Against measurements, r²SCAN's electronic permittivity was typically 5% off (HSE06's 2%), at worst 31% high or 66% low, and the top frequency 3%. Across 120 crystals, r²SCAN's static permittivity was typically 4% off below 20, and 21% above. Our DFT code gives the electrons' response and force constants. A repeat uses VASP. Our own scripts take slopes where runs give only forces or Berry phases, impose symmetry and sum rules, find the modes, and apply Gonze and Lee's formulas.", "caveats": ["Those differ slightly, which adds to the error of any difference between the runs, and can by itself fail a check."]}, "notes": ["Our DFT code calculated the response to a field and the vibrations at Γ by perturbation theory in PBE0, for the relaxed crystal. The force constants come from a coarser k-mesh than usual, and are corrected by the change that r²SCAN shows between the two."], "caution": "Some of these results are doubtful; see the notes after them.", "values": {"electronic_permittivity": null, "static_permittivity": null, "refractive_index": null, "birefringence": null, "lowest_optical_vibration_at_Γ_in_cm⁻¹": null, "highest_vibration_at_Γ_without_the_longitudinal_shift_in_cm⁻¹": null, "highest_vibration_at_Γ_with_the_longitudinal_shift_in_cm⁻¹": null}, "structure": {"cell": {"a": 6.778, "b": 7.936, "c": 10.365}, "sites": [["Bi", "4a", 0.1274, 0.2072, 0.2611], ["Cu", "4a", 0.0232, 0.563, 0.5406], ["Cu", "4a", 0.0777, 0.1873, 0.5978], ["Cu", "4a", 0.1454, 0.3539, 0.9052], ["S", "4a", 0.0806, 0.8136, 0.4293], ["S", "4a", 0.0925, 0.8306, 0.0615], ["S", "4a", 0.1107, 0.5569, 0.7528]], "relaxed_in": "PBE0", "starting_structure": "a measured one from the Crystallography Open Database"}, "notes_on_the_results": {"notes": ["This tool's values are printed only as calculated, and are too unsure to count as results. The response to a field didn't converge with the k-points of our usual mesh, and no finer one was run.", "Electronic permittivity ε∞, with the ions held: 7.53 along a, 6.83 along b and 8.04 along c, with a mean of 7.47. Well below the gap and above the vibrations, the mean gives a refractive index of 2.733, and the birefringence is 0.222.", "Born charges in e, as means over directions, with their range over an element's sites: Bi +3.11, Cu +0.71 to +0.73, S −1.88 to −1.68.", "Static permittivity, with the ions free and the cell held: 10.1 along a, 9.21 along b and 12.5 along c, with a mean of 10.6. Of the 3.14 that the ions add to the mean, 0.41 comes from the vibration at 266 cm⁻¹ (kinetic energy 85% S), 0.39 from that at 32 cm⁻¹ (77% Cu and 15% S) and 0.33 from that at 236 cm⁻¹ (77% S and 21% Cu). The polar vibrations' mean frequency, weighted by what each adds and taken over inverse squares, is 76 cm⁻¹.", "Optical vibrations at Γ, without the longitudinal shift, run from 22 to 342 cm⁻¹, and number 81. The lowest one's kinetic energy is 48% Bi, 36% Cu and 16% S, and the highest one's 91% S. With the field that a long polar wave brings, the highest frequency in any direction is 344 cm⁻¹."], "on_the_method": {"caveats": ["This tool's values are printed only as calculated, and are too unsure to count as results."]}}, "run_times": {"this_calculation": ["Our DFT code, PBE0 DFPT Γ-point phonons with their ground state (28 atoms, 8 k-points): 73 min on 32 vCPUs (Intel Xeon).", "Our DFT code, r²SCAN DFPT Γ-point phonons with their ground state, 2 runs (28 atoms): 53 s (8 k-points) and 3.6 min (54 k-points) on 16 vCPUs (AMD EPYC).", "Our DFT code, PBE0 single point (28 atoms, 24 k-points): 1.8 min on 16 vCPUs (AMD EPYC).", "Our DFT code, PBE0 DFPT permittivity and Born charges with their ground state (28 atoms, 24 k-points): 29 min on 32 vCPUs (AMD EPYC).", "Our DFT code, r²SCAN DFPT permittivity and Born charges with their ground state (28 atoms, 24 k-points): 14 min on 16 vCPUs (Intel Xeon).", "Our DFT code, r²SCAN DFPT permittivity and Born charges with their ground state (28 atoms, 54 k-points, further k-points of its own for the field's response): 7.2 min on 16 vCPUs (Intel Xeon).", "Together these used 62 vCPU-hours."]}}